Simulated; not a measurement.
{"formula": "SrTh(BO3)2", "space_group": "R-3", "property": "Bader charges", "method": {"name": "r²SCAN, with Bader's analysis of the density", "program": "our DFT code", "known_error": "In our tests on over 100 crystals, our DFT code's and VASP's mean charges of an element differed by 0.01 e in the median, and by about 0.3 e at most, in perchlorates, where our DFT code's match a calculation with all the electrons."}, "notes": ["A Bader charge is not an oxidation state: in a salt it's usually smaller, and in an alloy it also counts how the atoms share the space.", "Our own script averages the atoms' charges, and gives any maximum of the density on a bond between two like atoms of a non-metal or metalloid to those atoms.", "The values leave out spin–orbit coupling.", "The remaining notes are on the crystal's structure and ground state.", "The gap in r²SCAN is typically 20 to 30% too narrow, by our tests."], "structure": {"cell": {"a": 5.177, "c": 17.907}, "sites": [["Sr", "3a", 0, 0, 0], ["Th", "3b", 0, 0, 0.5], ["B", "6c", 0, 0, 0.246], ["O", "18f", 0.0224, 0.2768, 0.2457]], "relaxed_in": "r²SCAN", "starting_structure": "a calculated one from the Alexandria database"}, "values": {"mean_charges_e": {"Sr": 1.69, "Th": 2.87, "B": 2.41, "O": -1.56}, "mean_basin_volumes_Å3": {"Sr": 17.3, "Th": 18.2, "B": 1.7, "O": 16.6}}, "ground_state": {"method": "r²SCAN", "program": "our DFT code", "energy_above_hull_meV_per_atom": 56, "magnetic_order": "none"}, "run_times": {"this_property": ["Our DFT code, r²SCAN single point with Bader charges (10 atoms, 245 k-points): 23 s on 4 vCPUs (Intel Xeon)."]}}